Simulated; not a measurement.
{"formula": "CsRbAuF6", "space_group": "Cm", "property": "band gap", "method": {"name": "HSE06, without phonons or spin–orbit coupling, but for the values that name the coupling", "program": "dft", "known_error": "We have no test on such magnets, and in our tests on 44 magnetic insulators of 3d metals HSE06 missed the measured gap by 0.7 eV on average."}, "notes": ["Whether the gap is direct is judged in the zone of the magnetic cell, which is twice as large as the crystal's primitive cell and folds its bands.", "That is with the moments along c, and is only an estimate, since a magnet's band edges may be other states in the two methods.", "The remaining notes are on the crystal's structure and ground state.", "r²SCAN can choose the wrong magnetic order, or give one to a crystal that really has none."], "structure": {"cell": {"a": 10.976, "b": 6.035, "c": 4.908, "beta": 89.87}, "sites": [["Cs", "2a", 0, 0, 0], ["Rb", "2a", 0.344, 0, 0.5746], ["Au", "2a", 0.6712, 0, 0.2918], ["F", "2a", 0.497, 0, 0.0806], ["F", "2a", 0.8409, 0, 0.5132], ["F", "4b", 0.1006, 0.2684, 0.5169], ["F", "4b", 0.2435, 0.2665, 0.0711]], "relaxed_in": "r²SCAN", "starting_structure": "a calculated one from the Alexandria database"}, "values": {"band_gap_eV": 2.62, "gap_type": "direct", "least_direct_gap_eV": 2.62, "band_gap_with_spin_orbit_eV": 2.58, "sizes_of_the_largest_moments_within_atomic_spheres_μB": {"Au": 0.4, "F": 0.23}}, "ground_state": {"method": "r²SCAN", "program": "dft", "energy_above_hull_meV_per_atom": 6, "band_gap_eV": 1.23, "band_gap_with_spin_orbit_eV": 1.18, "magnetic_order": "antiferromagnetic"}, "notes_on_the_results": {"notes": ["The gap with spin–orbit coupling is HSE06's, less the 0.04 eV that the coupling takes from the gap in r²SCAN on this structure."]}, "run_times": {"this_property": ["HSE06 single point with band energies (18 atoms, 30 k-points, bands at 6 k-points, spin-polarised): 2.4 min on 16 vCPUs (Intel Xeon)."]}}